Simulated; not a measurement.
{"formula": "In0.875Rh0.125N", "space_group": "P6_3mc", "property": "random alloy", "of": {"alloy": "In1-xRhxN", "x": 0.125}, "method": {"name": "r²SCAN on a special quasirandom cell of 64 atoms, at 0 K and without the entropy of mixing", "program": "The DFT code, and icet 4.0 for the arrangement", "known_error": "We have no test on such alloys, and in our tests on eight alloys of two metals, the mixing energy missed the measured or fitted one by 17 meV per atom on average, and by 48 in Cu–Au."}, "notes": ["In our tests on metals, r²SCAN made strong magnets' moments 14% too large on average, and gave moments to many that have no magnetic order, which can also shift a mixing energy.", "Without a U, r²SCAN's gap in a compound with moments on an open d shell can be several times too narrow, or missing.", "Spin–orbit coupling is left out, though it is strong on Rh, and can change or remove the moments, and with them the order and any gap.", "The cell holds only 4 Rh atoms, so it is a rough stand-in for a random alloy.", "The distances are means over each shared site's 4 nearest atoms.", "The formation energy is relative to tetragonal In, fcc Rh and N₂ molecules."], "caution": "Some of these results are doubtful; see the notes after them.", "values": {"mixing_energy_meV_per_atom": 115.3, "interaction_parameter_eV_per_shared_site": 2.109, "formation_energy_eV_per_atom": 0.09, "net_spin_moment_μB_per_atom": 0.05, "mean_sizes_of_spin_moments_in_atomic_spheres_μB": {"Rh": 0.37}, "density_g_per_cm3": 6.92, "volume_Å3_per_atom": 15.29, "volume_above_vegards_law_percent": 1.2, "mean_nearest_neighbour_distances_Å": {"In–N": 2.17, "Rh–N": 2.03}}, "structure": {"cell": {"a": 3.516, "c": 5.713}, "sites": [[{"In": 0.875, "Rh": 0.125}, "2b", "1/3", "2/3", 0], ["N", "2b", "1/3", "2/3", 0.3773]], "relaxed_in": "r²SCAN", "starting_structure": "one between the relaxed InN and RhN, both begun in the structure of InN, which is a measured one from the Crystallography Open Database"}, "ground_state": {"method": "r²SCAN", "program": "dft", "energy_above_hull_meV_per_atom": 242}, "notes_on_the_results": {"notes": ["The cell has no gap in r²SCAN, so HSE06 wasn't run.", "By a learned potential, RhN would distort in this structure and gain 62 meV per atom. Its energy and volume leave that out, while the alloy's cell was free to distort, so the mixing energy may be too low, and the departure from Vegard's law may be the distortion's.", "Among measured and predicted phases the hull is of InN (P6_3mc), solid N2 (Pa-3) and RhIn3 (P4_2/mnm), and lies 127 meV per atom below the end members in this structure, from which the mixing energy is taken.", "The mixing energy takes the end members on the cell's own k-points, and would be 115.3 meV per atom with them on their usual meshes. In our tests on small cells of metals, the k-points left errors of up to 4 meV per atom in the mixing energy.", "Neither end member was found to have moments, and the cell was started with parallel spins on Rh. Another cell, which was started without spin, gave a mixing energy of 117.4 meV per atom, at x = 0.125. No other start was tried, so a lower state may exist.", "The structure is the supercell's average, in InN's symmetry, and the atoms lie up to 0.34 Å from its sites. A learned potential took the relaxation's first steps, and DFT finished it."]}, "run_times": {"this_property": ["r²SCAN single point, 3 runs (4 atoms): from 3 s (600 k-points, light settings) to 5 s (196 k-points, spin-polarised) on 4 vCPUs (AMD EPYC), summing to 12 s.", "r²SCAN relaxation (4 atoms, 847 k-points, 5 steps): 7 s on 4 vCPUs (AMD EPYC).", "r²SCAN relaxation (4 atoms, 4,332 k-points, 3 steps): 8 s on 16 vCPUs (AMD EPYC).", "r²SCAN single point with band energies, 2 runs (4 atoms, 847 k-points): 3 s (bands at 3 k-points) and 6 s (bands at 300 k-points) on 4 vCPUs (AMD EPYC).", "The learned potential PET-MAD, first guess at the structure, which DFT may not use (4 atoms): 13 s on 4 vCPUs (AMD EPYC).", "r²SCAN single point, 11 runs: from 5 s (4 atoms, 726 k-points, light settings) to 17 s (8 atoms, 432 k-points, spin-polarised, light settings) on 4 vCPUs (AMD EPYC), summing to 1.7 min.", "r²SCAN single point, 5 runs: from 8 s (8 atoms, 432 k-points, spin-polarised, light settings) to 12 min (64 atoms, 180 k-points, spin-polarised) on 16 vCPUs (AMD EPYC), summing to 17 min.", "r²SCAN relaxation, 3 runs (4 atoms): from 7 s (405 k-points, 4 steps) to 14 s (882 k-points, 10 steps) on 4 vCPUs (AMD EPYC), summing to 30 s.", "r²SCAN relaxation, 3 runs: from 14 s (4 atoms, 5,292 k-points, 7 steps) to 7.2 min (64 atoms, 48 k-points, spin-polarised, 5 steps) on 16 vCPUs (AMD EPYC), summing to 9.4 min.", "r²SCAN single point with band energies (4 atoms, 1,183 k-points, bands at 348 k-points): 12 s on 4 vCPUs (AMD EPYC).", "The learned potential PET-OMat, relaxations of the shaken end members, with the choice of their supercell (64 atoms): 84 s on 4 vCPUs (AMD EPYC).", "icet and the learned potential PET-OMat, search for a special quasirandom structure, and its relaxation to start DFT from (64 atoms): 27 s on 4 vCPUs (AMD EPYC).", "r²SCAN relaxation, unconverged, 3 runs (64 atoms, 48 k-points, 6 steps): from 4.4 min to 10 min (spin-polarised) on 16 vCPUs (AMD EPYC), summing to 20 min.", "Together these used 13 vCPU-hours.", "Its runs, timed or not, include those on its pure end members."]}}